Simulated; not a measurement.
{"formula": "CaRhAsF", "space_group": "P4/nmm", "property": "electric field gradients and quadrupole couplings", "method": {"name": "r²SCAN", "program": "dft", "known_error": "In our tests on 74 crystals, 83 quadrupole couplings of various elements lay typically 10% from the measured ones, and within 25% four times in five, though small ones can be far off."}, "notes": ["The gradients are for atoms at rest. Vzz is the tensor's principal value of largest size. A coupling is the size of eQVzz/h, for the isotope's tabulated quadrupole moment Q (Stone, IAEA, INDC(NDS)-0833, 2021)."], "caution": "Some of these results are doubtful; see the notes after them.", "values": {"sites": {"Ca": {"Vzz_1e21_V_per_m2": 0.43, "asymmetry": 0.0, "isotope": "43Ca", "quadrupole_coupling_size_MHz": 0.42, "highest_NQR_line_MHz": 0.09}, "Rh": {"Vzz_1e21_V_per_m2": 2.85, "asymmetry": 0.0}, "As": {"Vzz_1e21_V_per_m2": -6.24, "asymmetry": 0.0, "Vzz_axis": "along c", "isotope": "75As", "quadrupole_coupling_size_MHz": 46.9, "highest_NQR_line_MHz": 23.5}, "F": {"Vzz_1e21_V_per_m2": 0.22, "asymmetry": 0.0}}}, "structure": {"origin_choice": 2, "cell": {"a": 4.017, "c": 8.199}, "sites": [["Ca", "2c", 0.25, 0.25, 0.3482], ["Rh", "2a", 0.75, 0.25, 0], ["As", "2c", 0.25, 0.25, 0.8314], ["F", "2b", 0.75, 0.25, 0.5]], "relaxed_in": "r²SCAN", "starting_structure": "a calculated one from the Alexandria database"}, "ground_state": {"method": "r²SCAN", "program": "dft", "energy_above_hull_meV_per_atom": 2, "magnetic_order": "none"}, "notes_on_the_results": {"notes": ["By Löwdin's projections, As's p orbital along the axis of Vzz holds 1.25 electrons, and the two across it 1.21 each on average. These counts move charge from anions to cations, so they compare only between sites with like neighbours, and to about 0.03 electron. In our tests an imbalance of under 0.2 electron followed the gradient poorly.", "At Ca, Rh and F, a coarser mesh of k-points may change the gradient by up to a quarter, or by 0.04 × 10²¹ V/m² where it is small."]}, "run_times": {"this_property": ["r²SCAN single point with electric field gradients (8 atoms, 2,800 k-points): 14 s on 16 vCPUs (AMD EPYC).", "r²SCAN single point with electric field gradients (8 atoms, 1,440 k-points): 27 s on 4 vCPUs (AMD EPYC).", "r²SCAN single point (8 atoms, 648 k-points): 21 s on 4 vCPUs (AMD EPYC).", "Together these used 6.9 vCPU-minutes."]}}